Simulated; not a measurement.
{"formula": "MgIn2Sn6", "space_group": "C2/m", "property": "Mössbauer parameters", "of": {"nucleus": "119Sn"}, "method": {"name": "r²SCAN", "program": "dft", "known_error": "These runs use's own PAW data, which differ from the ground state's."}, "notes": ["The parameters are for atoms at rest. Velocities are for the γ ray of 23.87 keV. The splitting has the sign of eQVzz, for the excited level's tabulated quadrupole moment Q of −132 mb (Stone, IAEA, INDC(NDS)-0833, 2021). A site's number counts its element's sites in the structure's order.", "The isomer shift is against CaSnO₃ or SnO₂, from the density at the nucleus by a straight line that is fitted to the measured shifts of 27 sites. How well it ranks similar crystals hasn't been tested.", "Spin–orbit coupling is left out, which can move the gradients at and beside In and Sn. In our tests it moved some heavy elements' by next to nothing, and Bi's in Bi₂Se₃ by over half."], "caution": "The crystal's structure or ground state is in some doubt; see the notes after the results.", "values": {"sites": {"Sn1": {"isomer_shift_mm_per_s": 2.08, "quadrupole_splitting_mm_per_s": 1.28, "Vzz_1e21_V_per_m2": -14.5, "asymmetry": 0.65, "Vzz_axis": "at 41° to its shortest bond (to In)"}, "Sn2": {"isomer_shift_mm_per_s": 2.16, "quadrupole_splitting_mm_per_s": 1.13, "Vzz_1e21_V_per_m2": -13.2, "asymmetry": 0.43, "Vzz_axis": "towards a neighbouring In"}}, "mean_isomer_shift_mm_per_s": 2.13}, "structure": {"cell": {"a": 13.286, "b": 9.466, "c": 4.75, "beta": 90.35}, "sites": [["Mg", "2a", 0, 0, 0], ["In", "4i", 0.3015, 0, 0.1782], ["Sn", "4i", 0.1862, 0, 0.6798], ["Sn", "8j", 0.0667, 0.2644, 0.7413]], "relaxed_in": "r²SCAN", "starting_structure": "a calculated one from the Alexandria database"}, "ground_state": {"method": "r²SCAN", "program": "dft", "energy_above_hull_meV_per_atom": 68, "magnetic_order": "none"}, "notes_on_the_results": {"notes": ["By Löwdin's projections in the DFT code, Sn1's valence shell holds 1.39 s and 2.84 p electrons, of which the p orbital along the axis of Vzz holds 1.07 electrons, and the two across it 0.88 each on average; Sn2's valence shell holds 1.44 s and 2.72 p electrons, of which the p orbital along the axis of Vzz holds 1.03 electrons, and the two across it 0.85 each on average. These counts move charge from anions to cations, so they compare only between sites with like neighbours, and to about 0.03 electron. In our tests an imbalance of under 0.2 electron followed the gradient poorly. In a few test crystals an s electron was worth about +3.6 mm/s of shift, and a p electron −0.4.", "The remaining notes are on the crystal's structure and ground state.", "The ground state's bands, in r²SCAN, touch or overlap only slightly, and that functional can close a real gap."]}, "run_times": {"this_property": ["r²SCAN single point with electric field gradients (9 atoms, 1,400 k-points): 62 s on 16 vCPUs (Intel Xeon).", "r²SCAN single point with electric field gradients on a coarser k-mesh as a check (9 atoms, 672 k-points): 70 s on 4 vCPUs (Intel Xeon).", "r²SCAN single point (9 atoms, 120 k-points): 21 s on 4 vCPUs (AMD EPYC).", "Together these used 23 vCPU-minutes."]}}